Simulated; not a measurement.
{"formula": "In2Se2S", "space_group": "I4_1md", "property": "surface energy and band edges", "of": {"face": "(1 1 2)", "terminations": ["In, with S at 0.08 Å beneath it as cut", "Se, with In at 1.71 Å beneath it as cut"]}, "method": {"name": "r²SCAN+rVV10 on a slab", "program": "dft"}, "notes": ["The cut breaks 4.8 In–Se (2.65 Å) bonds per nm², for the two new faces together.", "The slab's two sides differ, so its energy and stress are their means, and any pair of numbers is in the order of the terminations.", "The slab is bare and stoichiometric. A learned potential (PET-OMat) chose its cut.", "The remaining notes are on the crystal's structure and ground state.", "The gap in r²SCAN+rVV10 is typically 20 to 30% too narrow, by our tests."], "caution": "Some of these results are doubtful; see the notes after them.", "values": {"mean_surface_energy_J_per_m2": null, "ionisation_energy_eV": null, "electron_affinity_eV": null}, "structure": {"cell": {"a": 7.421, "c": 11.952}, "sites": [["In", "8b", 0, 0.2388, 0], ["Se", "8b", 0, 0.24, 0.2171], ["S", "4a", 0, 0, 0.6297]], "relaxed_in": "r²SCAN+rVV10", "starting_structure": "a calculated one from the Alexandria database", "slab": {"atoms": 50, "thickness_A": 19.7, "surface_cell": {"a": 7.95, "b": 10.5, "gamma": 90.0}}}, "ground_state": {"method": "r²SCAN+rVV10", "program": "dft", "energy_above_hull_meV_per_atom": 86, "magnetic_order": "none"}, "notes_on_the_results": {"notes": ["As cut, the slab has an electric field inside, from a polar cut or from charge that passes between its sides, and it wasn't relaxed. Another termination of this face needn't have one. Such a field tilts a slab's levels, and makes its energy depend on its thickness. So its figures are unreliable, and none is given as a value."], "on_the_method": {"known_error": "None applies, since it gives no value."}}, "run_times": {"this_property": ["The learned potential PET-OMat, first guess at the structure, which DFT may not use (10 atoms): 9 s on 4 vCPUs (AMD EPYC).", "The learned potential PET-OMat, screening and relaxations of candidate slabs, 3 runs (at most 128 atoms): from 68 s (1 face) to 6.0 min (12 faces) on 16 vCPUs, summing to 9.0 min.", "r²SCAN+rVV10 relaxation in a fixed cell, 7 runs (cell with vacuum): from 56 s (30 atoms, 6 k-points, 8 steps) to 6.2 min (60 atoms, 15 k-points, 6 steps) on 16 vCPUs (AMD EPYC), summing to 23 min.", "r²SCAN+rVV10 single point, 18 runs: from 24 s (30 atoms, 9 k-points, cell with vacuum) to 8.8 min (60 atoms, 35 k-points, cell with vacuum) on 16 vCPUs (AMD EPYC), summing to 42 min.", "r²SCAN+rVV10 single point, 5 runs: from 15 s (10 atoms, 45 k-points) to 38 s (20 atoms, 24 k-points) on 4 vCPUs (AMD EPYC), summing to 1.9 min.", "r²SCAN+rVV10 single point with band energies, 2 runs (bands at 17 k-points, cell with vacuum): 4.7 min (50 atoms, 42 k-points) and 6.8 min (60 atoms, 35 k-points) on 16 vCPUs (AMD EPYC).", "r²SCAN+rVV10 single point with band energies (10 atoms, 3×3×3 k-mesh, bands at 1 k-point): 12 s on 4 vCPUs (AMD EPYC).", "HSE06 single point with band energies (10 atoms, 3×3×3 k-mesh, bands at 2 k-points): 30 s on 16 vCPUs (AMD EPYC).", "HSE06 single point (40 atoms, 6 k-points, cell with vacuum): 55 min on 16 vCPUs (AMD EPYC).", "Together these used 38 vCPU-hours.", "These runs were for 5 cuts of its faces together."]}}